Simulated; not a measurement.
{"formula": "Zn6InGa12", "space_group": "R-3m", "property": "orbital make-up of the electronic states", "method": {"name": "r²SCAN, with Löwdin's projections of the states", "program": "our DFT code", "known_error": "In our tests on 61 crystals, our DFT code and VASP agreed within 0.05 eV on a centre and 1 point on a share nine times in ten, but another choice of orbitals often changes a share by 10 to 60% of itself, and typically moves a centre by 0.1 eV, or by 0.3 for an early metal's d and 0.7 for a metal's p."}, "notes": ["Our DFT code projects the states on free atoms' orbitals, made orthogonal by Löwdin's method, and our own script averages over energy, so counts and shares are approximate.", "A shell's centre is the mean energy of the middle 80% of its filled states, over all its element's atoms, and its marks are the means around their 10% and 90% points. Its count includes its share of the bonds, so a formally empty shell has one too.", "In our tests against measurement (in arXiv:1505.05245 and arXiv:2007.11150), r²SCAN put the d states of Zn and Cd 1.6 to 3.2 eV too high.", "Energies are from the Fermi level, and states are counted down to −17 eV. A shell may have gaps between its marks, so its centre is a mean and needn't be a level. Weight in a distant band can pull a mark far out, and the centre too.", "Densities of states are of both spins, and are converged to about 5%, except beside narrow peaks and in dips. Those at the Fermi level are averaged over about 0.1 eV, so beside a steep edge they take in its tail.", "The rest of the states lies in shells that aren't named, such as most elements' outer s, or in no orbital, as between the atoms. Most metals' empty p shells aren't projected on, so their neighbours' counts and shares take in part of that weight.", "These states are calculated without spin–orbit coupling, which would split In 5p."], "structure": {"cell": {"a": 11.855, "c": 8.41}, "sites": [["Zn", "18h", 0.1281, 0.8719, 0.5678], ["In", "3a", 0, 0, 0], ["Ga", "18g", 0.3836, 0, 0.5], ["Ga", "18h", 0.0852, 0.9148, 0.267]], "relaxed_in": "r²SCAN", "starting_structure": "a calculated one from the Alexandria database"}, "values": {"filled_shells": {"Zn 3d": {"electrons_per_atom": 9.9, "centre_eV": -7.84, "lower_mark_eV": -8.2, "upper_mark_eV": -7.5}, "In 5s": {"electrons_per_atom": 1.1, "centre_eV": -5.12, "lower_mark_eV": -9.2, "upper_mark_eV": -1.2}, "In 5p": {"electrons_per_atom": 1.6, "centre_eV": -3.96, "lower_mark_eV": -9.5, "upper_mark_eV": -0.4}, "Ga 4s": {"electrons_per_atom": 1.3, "centre_eV": -5.92, "lower_mark_eV": -10.0, "upper_mark_eV": -1.3}, "Ga 4p": {"electrons_per_atom": 2.3, "centre_eV": -3.95, "lower_mark_eV": -8.8, "upper_mark_eV": -0.7}}, "states_at_the_fermi_level_per_eV_per_atom": 0.37, "mean_states_per_eV_per_atom_in_ranges_from_the_fermi_level": {"−1.5 to 0 eV": 0.34, "−0.3 to 0 eV": 0.38, "0 to 0.3 eV": 0.37, "0 to 1.5 eV": 0.36}, "shares_at_the_fermi_level_percent": {"Ga 4p": 63, "Ga 4s": 16, "In 5p": 6, "In 5s": 2, "Zn 3d": 1, "the rest": 12}, "states_at_the_fermi_level_per_eV_per_atom_of_its_element": {"Zn 3d": 0.015, "In 5s": 0.11, "In 5p": 0.41, "Ga 4s": 0.092, "Ga 4p": 0.37}}, "ground_state": {"method": "r²SCAN", "program": "our DFT code", "energy_above_hull_meV_per_atom": 102, "magnetic_order": "none"}, "notes_on_the_results": {"notes": ["Within 1.5 eV of the Fermi level the density of states, per eV and atom and averaged over about 0.1 eV, is highest (0.40) at +0.30 eV. Within 1.5 eV of the Fermi level it is lowest (0.29) at −1.45 eV."]}, "run_times": {"this_property": ["Our DFT code, r²SCAN single point with density of states (19 atoms, 6×6×6 k-mesh, 10×10×10 k-mesh for the density of states): 40 s on 16 vCPUs (AMD EPYC)."]}}